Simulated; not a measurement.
{"formula": "NaCo2O4", "space_group": "Pmmn", "property": "effective masses", "method": {"name": "r²SCAN+U without spin–orbit coupling or phonons, as the bare bands' conductivity masses, averaged over each edge's carriers at 300 K", "program": "The DFT code and BoltzTraP2 26.3.1", "known_error": "We have no test on magnets, whose masses depend strongly on the functional and the U."}, "notes": ["A carrier's mass is the harmonic mean over directions.", "The distance to the next band is the least at one k-point, among the states within 0.1 eV of the edge.", "The moments are held in their order, which a real crystal may have lost at 300 K. Another order, even of nearly the same energy, can halve or double a heavy mass.", "These masses can depend strongly on the U, and with the same U two codes differed by a quarter in one of our tests. Real carriers in such a crystal may hop as small polarons, which are left out.", "The remaining notes are on the crystal's structure and ground state.", "In our tests on oxides, the gap in r²SCAN with a U missed measured ones by 0.5 eV on average, and was about as often too wide as too narrow.", "r²SCAN+U can choose the wrong magnetic order, or give one to a crystal that really has none."], "caution": "Some of these results are doubtful; see the notes after them.", "structure": {"origin_choice": 2, "cell": {"a": 5.625, "b": 11.051, "c": 4.845}, "sites": [["Na", "2a", 0.25, 0.25, 0.1551], ["Na", "2b", 0.25, 0.75, 0.4821], ["Co", "4c", 0, 0, 0], ["Co", "4e", 0.25, 0.0026, 0.5015], ["O", "4e", 0.25, 0.0882, 0.8401], ["O", "4e", 0.25, 0.5857, 0.1667], ["O", "8g", 0.0014, 0.5892, 0.6708]], "relaxed_in": "r²SCAN+U (U = 2.3 eV on Co)", "starting_structure": "a calculated one from the Materials Project"}, "values": {"electron_mass_mₑ": 2.5, "electron_masses_by_direction_mₑ": {"along a": 1.7, "along c": 1.8, "along b": 14}, "electron_density_of_states_mass_mₑ": 2.8, "effective_density_of_conduction_states_at_300_K_per_cm3": 1.2e+20, "distance_to_the_next_conduction_band_of_its_spin_eV": 0.0, "hole_mass_mₑ": 2.9, "hole_masses_by_direction_mₑ": {"along c": 1.9, "along a": 3.6, "along b": 4.6}, "hole_density_of_states_mass_mₑ": 2.9, "effective_density_of_valence_states_at_300_K_per_cm3": 1.2e+20, "distance_to_the_next_valence_band_of_its_spin_eV": 0.0}, "ground_state": {"method": "r²SCAN+U", "program": "dft", "energy_above_hull_meV_per_atom": 0, "magnetic_order": "antiferromagnetic"}, "notes_on_the_results": {"notes": ["The gap of these bands, 1.32 eV, is well under HSE06's, 2.34, but HSE06 can overstate the gaps of such compounds, so either may be the nearer.", "The magnetic cell is twice as large as the crystal's primitive cell. That folds the bands, so the next band can be the same one, brought from another wavevector."]}, "run_times": {"this_property": ["r²SCAN+U single point with band energies, 9 runs (56 atoms, 72 k-points, spin-polarised): from 75 s (bands at 4 k-points) to 5.0 min (bands at 160 k-points) on 16 vCPUs (AMD EPYC), summing to 29 min.", "BoltzTraP2, band interpolation and Boltzmann transport (56 atoms, 44 bands, 293 irreducible k-points): 19 s on 4 vCPUs (AMD EPYC).", "Together these used 7.6 vCPU-hours."]}}